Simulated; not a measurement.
{"formula": "Y2Mg3Ag2", "space_group": "C2/m", "property": "plasma frequency and Fermi velocity", "method": {"name": "r²SCAN", "program": "The DFT code and BoltzTraP2 26.3.1", "known_error": "In our tests on 28 metals, its plasma frequencies missed the measured ones by 13% in the median and were mostly too high, most of all in the magnets Fe and FeSn, at 1.7 and 2.6 times the measured."}, "notes": ["BoltzTraP2 interpolated the bands from 2732 irreducible k-points. The sums over the Fermi surface are at 300 K, without spin–orbit coupling. The plasma frequency is Drude's, unscreened. All electrons are taken to have one mean free path λ, which isn't calculated. Correlations that make electrons heavier are left out."], "values": {"plasma_frequency_eV": 3.99, "rms_fermi_velocity_1e5_m_per_s": 4.82, "resistivity_times_mean_free_path_1e-16_ohm_m2": 16.5, "lowest_plasma_frequency_eV": 2.86, "highest_plasma_frequency_eV": 5.04, "resistivity_times_mean_free_path_along_best_axis_1e-16_ohm_m2": 11.8, "resistivity_times_mean_free_path_along_worst_axis_1e-16_ohm_m2": 28.4}, "structure": {"cell": {"a": 10.185, "b": 4.632, "c": 7.475, "beta": 112.27}, "sites": [["Y", "4i", 0.363, 0, 0.2176], ["Mg", "2a", 0, 0, 0], ["Mg", "4i", 0.1298, 0, 0.4383], ["Ag", "4i", 0.3461, 0, 0.7982]], "relaxed_in": "r²SCAN", "starting_structure": "a calculated one from the Alexandria database"}, "ground_state": {"method": "r²SCAN", "program": "dft", "energy_above_hull_meV_per_atom": 11, "magnetic_order": "none"}, "notes_on_the_results": {"notes": ["The plasma frequency is 5.04 eV along b, 3.75 at 11° from the normal to the ab plane and 2.86 at 11° from a, with a root mean square of 3.99. On their own k-mesh, these sums have 0.61 states per eV and atom at the Fermi level.", "The resistivity times λ is 11.8 × 10⁻¹⁶ Ω m² along b, 16.1 at 18° from the normal to the ab plane and 28.4 at 18° from a, with a harmonic mean of 16.5."]}, "run_times": {"this_property": ["r²SCAN single point with band energies, 8 runs (7 atoms, 288 k-points): from 7 s (bands at 137 k-points) to 20 s (bands at 1,366 k-points) on 16 vCPUs (AMD EPYC), summing to 1.8 min.", "BoltzTraP2, band interpolation and Boltzmann transport, 4 runs (7 atoms, 5 bands): from 6 s (137 irreducible k-points) to 55 s (2,732 irreducible k-points) on 4 vCPUs (AMD EPYC), summing to 77 s.", "Together these used 34 vCPU-minutes."]}}